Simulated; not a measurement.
{"formula": "AuScAs2O7", "space_group": "C2", "property": "Bader charges", "method": {"name": "r²SCAN, with Bader's analysis of the density", "program": "our DFT code", "known_error": "In our tests on over 100 crystals, our DFT code's and VASP's mean charges of an element differed by 0.01 e in the median, and by about 0.3 e at most, in perchlorates, where our DFT code's match a calculation with all the electrons."}, "notes": ["Sites are numbered by element in the order of the structure's list, and are given only where an element's atoms differ by 0.05 e or more.", "A Bader charge is not an oxidation state: in a salt it's usually smaller, and in an alloy it also counts how the atoms share the space.", "Our own script averages the atoms' charges, and gives any maximum of the density on a bond between two like atoms of a non-metal or metalloid to those atoms.", "The values leave out spin–orbit coupling.", "The remaining notes are on the crystal's structure and ground state.", "In our tests on compounds of Rh, Ir, Pd, Pt or Au with oxygen or a halogen, the gap in r²SCAN was typically 30 to 50% narrower than HSE06's, which may itself be too wide.", "With spin–orbit coupling a gap in r²SCAN is usually too narrow, so it needn't be nearer the real one than the gap without."], "caution": "The crystal's structure or ground state is in some doubt; see the notes after the results.", "values": {"mean_charges_e": {"Au": 0.57, "Sc": 2.21, "As": 2.86, "O": -1.22}, "charges_of_unlike_sites_e": {"O1": -1.23, "O2": -1.22, "O3": -1.24, "O4": -1.17}, "mean_basin_volumes_Å3": {"Au": 22.0, "Sc": 8.6, "As": 7.5, "O": 14.4}}, "structure": {"cell": {"a": 7.041, "b": 8.383, "c": 5.055, "beta": 101.44}, "sites": [["Au", "2a", 0, 0, 0], ["Sc", "2a", 0, 0.5478, 0], ["As", "4c", 0.2157, 0.2144, 0.4273], ["O", "2b", 0, 0.1367, 0.5], ["O", "4c", 0.1284, 0.7264, 0.2795], ["O", "4c", 0.1634, 0.3809, 0.2514], ["O", "4c", 0.2217, 0.5634, 0.7671]], "relaxed_in": "r²SCAN", "starting_structure": "a calculated one from the Open Quantum Materials Database"}, "ground_state": {"method": "r²SCAN", "program": "our DFT code", "energy_above_hull_meV_per_atom": 104, "magnetic_order": "none"}, "notes_on_the_results": {"notes": ["The remaining notes are on the crystal's structure and ground state.", "The crystal's relaxation moved far from the starting structure."]}, "run_times": {"this_property": ["Our DFT code, r²SCAN single point with Bader charges (11 atoms, 288 k-points): 42 s on 4 vCPUs (AMD EPYC)."]}}